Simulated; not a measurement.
{"formula": "ZrTaC2", "space_group": "R-3m", "property": "surface energy and work function", "of": {"face": "(0 0 0 1)", "termination": "half a plane of Zr, with C at 1.40 Å beneath it as cut"}, "method": {"name": "r²SCAN on a slab", "program": "dft", "known_error": "In our r²SCAN tests, work functions were 0.2 eV too low on average and up to 0.7 (37 faces of 16 crystals), and five elements' mean surface energies within 21% of measurement; compounds' are untested."}, "notes": ["The surface stress is rough: in our test on one face of a metal, it went from 0.8 to 1.9 N/m with the mesh and the thickness.", "The cut leaves half of one plane on each side, and a face that ends in a whole plane can have very different values.", "The cut breaks 33.2 Zr–C (2.33 Å), 33.2 Zr–Ta (3.24 Å) and 22.1 Zr–Zr (3.23 Å) bonds per nm², for the two new faces together.", "The slab is bare and stoichiometric. A learned potential (PET-OMat) chose its cut and starting positions, from which r²SCAN relaxed it. A reconstruction may have been missed, and no other thickness was tried.", "The values leave out spin–orbit coupling."], "structure": {"cell": {"a": 3.23, "c": 15.917}, "sites": [["Zr", "3a", 0, 0, 0], ["Ta", "3b", 0, 0, 0.5], ["C", "6c", 0, 0, 0.2452]], "relaxed_in": "r²SCAN", "starting_structure": "a calculated one from the Materials Project", "slab": {"atoms": 24, "thickness_A": 15.9, "surface_cell": {"a": 3.23, "b": 5.59, "gamma": 90.0}}}, "values": {"surface_energy_J_per_m2": 3.68, "work_function_eV": 3.23, "tensile_surface_stress_averaged_over_directions_N_per_m": 1.9, "outer_atoms_move_out_from_slab_middle_A": {"Zr": -0.25}}, "ground_state": {"method": "r²SCAN", "program": "dft", "energy_above_hull_meV_per_atom": 0, "magnetic_order": "none"}, "run_times": {"this_property": ["The learned potential PET-OMat, first guess at the structure, which DFT may not use (4 atoms): 10 s on 4 vCPUs (AMD EPYC).", "The learned potential PET-OMat, screening and relaxations of candidate slabs, 3 runs (at most 112 atoms): from 26 s (1 face) to 95 s (13 faces) on 16 vCPUs (AMD EPYC), summing to 2.5 min.", "r²SCAN relaxation in a fixed cell (28 atoms, 72 k-points, cell with vacuum, 5 steps): 66 s on 16 vCPUs (Intel Xeon).", "r²SCAN single point (28 atoms, 153 k-points, cell with vacuum): 19 s on 16 vCPUs (Intel Xeon).", "r²SCAN single point (4 atoms, 4,437 k-points): 56 s on 4 vCPUs (Intel Xeon Platinum 8375C).", "r²SCAN relaxation in a fixed cell, 3 runs (cell with vacuum): from 26 s (24 atoms, 84 k-points, 5 steps) to 80 s (24 atoms, 84 k-points, 8 steps) on 16 vCPUs, summing to 3.0 min.", "r²SCAN single point, 5 runs: from 25 s (8 atoms, 2,210 k-points) to 1.7 min (48 atoms, 90 k-points, cell with vacuum) on 16 vCPUs (AMD EPYC), summing to 4.0 min.", "r²SCAN single point (4 atoms, 4,080 k-points): 39 s on 4 vCPUs (AMD EPYC).", "Together these used 3.0 vCPU-hours.", "These runs were for 4 cuts of its faces together."]}}